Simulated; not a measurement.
{"formula": "Sr4Al3Ge", "space_group": "Pmm2", "property": "electric field gradients and quadrupole couplings", "method": {"name": "r²SCAN", "program": "dft", "known_error": "In our tests on 74 crystals, none a known magnet or with a U, 83 quadrupole couplings lay typically 10% from the measured ones, but small ones can be far off, and in four salts with nearly degenerate d orbitals Fe's Mössbauer splittings were mostly 1.6 to 3 times too large."}, "notes": ["The gradients are for atoms at rest. Vzz is the tensor's principal value of largest size. A coupling is the size of eQVzz/h, for the isotope's tabulated quadrupole moment Q (Stone, IAEA, INDC(NDS)-0833, 2021). A site's number counts its element's sites in the structure's order.", "The gradients are those of the magnetic state, whose order, uneven filling of the orbitals or slight distortion can give a site a gradient or an asymmetry that the structure's symmetry forbids. Where it makes a site's atoms differ, the largest is given. An NQR line leaves out the hyperfine field of that order, which would split it."], "caution": "Some of these results are doubtful; see the notes after them.", "values": {"sites": {"Sr1": {"Vzz_1e21_V_per_m2": -0.19, "asymmetry": 0.5, "isotope": "87Sr", "quadrupole_coupling_size_MHz": 1.37, "highest_NQR_line_MHz": 0.224}, "Sr2": {"Vzz_1e21_V_per_m2": null}, "Sr3": {"Vzz_1e21_V_per_m2": -2.46, "asymmetry": 0.69, "isotope": "87Sr", "quadrupole_coupling_size_MHz": 18.1, "highest_NQR_line_MHz": 2.9}, "Sr4": {"Vzz_1e21_V_per_m2": -0.81, "asymmetry": 0.29, "isotope": "87Sr", "quadrupole_coupling_size_MHz": 6.0, "highest_NQR_line_MHz": 0.993}, "Al1": {"Vzz_1e21_V_per_m2": -1.64, "asymmetry": 0.82, "Vzz_axis": "along a", "isotope": "27Al", "quadrupole_coupling_size_MHz": 5.81, "highest_NQR_line_MHz": 1.58}, "Al2": {"Vzz_1e21_V_per_m2": -0.66, "asymmetry": 0.09, "Vzz_axis": "along c", "isotope": "27Al", "quadrupole_coupling_size_MHz": 2.34, "highest_NQR_line_MHz": 0.701}, "Al3": {"Vzz_1e21_V_per_m2": -1.85, "asymmetry": 0.62, "Vzz_axis": "along a", "isotope": "27Al", "quadrupole_coupling_size_MHz": 6.55, "highest_NQR_line_MHz": 1.84}, "Ge": {"Vzz_1e21_V_per_m2": 3.1, "asymmetry": 0.8, "isotope": "73Ge", "quadrupole_coupling_size_MHz": 14.7, "highest_NQR_line_MHz": 2.32}}}, "structure": {"cell": {"a": 4.436, "b": 4.83, "c": 12.078}, "sites": [["Sr", "1a", 0, 0, 0], ["Sr", "1b", 0, 0.5, 0.4967], ["Sr", "1c", 0.5, 0, 0.2766], ["Sr", "1d", 0.5, 0.5, 0.788], ["Al", "1a", 0, 0, 0.7001], ["Al", "1b", 0, 0.5, 0.1962], ["Al", "1c", 0.5, 0, 0.5838], ["Ge", "1d", 0.5, 0.5, 0.0724]], "relaxed_in": "r²SCAN", "starting_structure": "a calculated one from the Alexandria database"}, "ground_state": {"method": "r²SCAN", "program": "dft", "energy_above_hull_meV_per_atom": 64, "magnetic_order": "ferromagnetic", "kind_of_order_is_decided_in_this_method": false}, "notes_on_the_results": {"notes": ["In 10²¹ V/m², Vzz comes out as −0.74 (asymmetry 0.33) at Sr2. That isn't given as a value, since it changes much with the k-points.", "By Löwdin's projections, Al1's p orbital along the axis of Vzz holds 0.78 electrons, and the two across it 0.84 each on average; Al2's p orbital along the axis of Vzz holds 0.82 electrons, and the two across it 0.73 each on average; Al3's p orbital along the axis of Vzz holds 0.78 electrons, and the two across it 0.83 each on average. These counts move charge from anions to cations, so they compare only between sites with like neighbours, and to about 0.03 electron. In our tests an imbalance of under 0.2 electron followed the gradient poorly.", "At Sr1, Sr3, Sr4 and Ge, a coarser mesh of k-points may change the gradient by up to a quarter, or by 0.04 × 10²¹ V/m² where it is small.", "Where the asymmetry is near 1, Vzz's sign and axis say little.", "The remaining notes are on the crystal's structure and ground state.", "The magnetic order is undecided, since no order with opposed spins was tried. DFT often gives a metal weak moments that the real one lacks, so this one's may not be real."]}, "run_times": {"this_property": ["r²SCAN single point with electric field gradients, 2 runs (8 atoms, spin-polarised): 2.3 min (1,540 k-points) and 2.4 min (720 k-points) on 16 vCPUs (Intel Xeon).", "r²SCAN single point (8 atoms, 336 k-points, spin-polarised): 46 s on 16 vCPUs (AMD EPYC).", "Together these used 87 vCPU-minutes."]}}